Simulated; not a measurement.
{"formula": "Ba3Sc4O9", "space_group": "R-3m", "property": "point defect", "of": {"defect": "Fe on Sc's site", "site": ["Sc", "6c", 0, 0, 0.2821]}, "method": {"name": "r²SCAN supercell at one k-point, searched from several starting structures in PBEsol, relaxed in VASP, given its energies by single points in our DFT code, corrected for its size, and set against HSE06's band edges", "program": "VASP 6.6.1 for the supercells' structures, with our DFT code for their energies, our DFT code for the band edges and the permittivity, and pydefect 0.10.1 for the correction", "known_error": "Twenty-nine levels of Ti to Cu, nearly all in tetrahedral semiconductors, were 0.2 eV from measured ones on average, but both in gaps of over 3.5 eV were 0.8 too high; formation energies were 0.5 eV off for Schottky and Frenkel pairs, nearly all in halides, and a like calculation of neutral oxygen vacancies was 0.8 eV off. All those tests but the oxygen vacancies' had VASP's energies for the supercells, and not our DFT code's. The cells weren't relaxed again in our DFT code, which would usually change the energies only slightly. A capture's relaxation and emission peak are more sensitive to that."}, "notes": ["Where Fe has a partly filled d or f shell, its levels are less sure, since r²SCAN misplaces such a shell.", "The remaining notes are on the crystal's structure and ground state.", "The gap in r²SCAN is typically 20 to 30% too narrow, by our tests."], "caution": "Some of these results are doubtful; see the notes after them.", "values": {"host_band_gap_eV": 4.95, "stable_charges": [2, 1, 0, -1], "further_charges_may_be_stable": true, "transition_levels": [{"charges": "+2/+1", "above_valence_band_eV": 1.25, "below_conduction_band_eV": 3.71}, {"charges": "+1/0", "above_valence_band_eV": 1.34, "below_conduction_band_eV": 3.61}, {"charges": "0/-1", "above_valence_band_eV": 3.46, "below_conduction_band_eV": 1.49}], "formation_energy_with_fermi_level_at_valence_band_top_eV": {"+2": -2.03, "+1": -0.78, "0": 0.56, "-1": 4.02}, "formation_energy_with_fermi_level_in_mid_gap_eV": 0.56, "growth_for_these_energies": {"favours_the_defect": "most", "chemical_potentials_from_elements_at_0_K_eV": {"Fe": -3.16, "Sc": -8.0}, "in_equilibrium_with": ["solid BaSc₂O₄ from the Materials Project", "solid Ba₂FeScO₅ (structure by analogy)"]}, "unpaired_electrons": {"+2": 3, "+1": 4, "0": 5, "-1": 4}, "capture_of_a_carrier": {"charge_before": -1, "captures": "hole", "zero_phonon_line_eV": 3.46, "relaxation_energy_eV": 0.83, "mean_phonon_energy_meV": 69, "huang_rhys_factor": 12.0, "classical_barrier_to_nonradiative_capture_eV": 2.08, "emission_peak_if_radiative_eV": 2.63, "emission_width_at_300_K_eV": 0.61}}, "structure": {"cell": {"a": 5.789, "c": 23.816}, "sites": [["Ba", "3a", 0, 0, 0], ["Ba", "6c", 0, 0, 0.4211], ["Sc", "6c", 0, 0, 0.1577], ["Sc", "6c", 0, 0, 0.2821], ["O", "9e", 0.5, 0, 0], ["O", "18h", 0.1614, 0.8386, 0.7769]], "relaxed_in": "r²SCAN", "starting_structure": "a calculated one, made by putting other elements into a structure from the Materials Project or the Crystallography Open Database and relaxing it with the learned potential PET-OMat"}, "ground_state": {"method": "r²SCAN", "program": "our DFT code", "energy_above_hull_meV_per_atom": 0, "magnetic_order": "none"}, "notes_on_the_results": {"notes": ["Charges from +3 to −3 were calculated, in a supercell of 64 atoms whose images lie 10.4 Å apart. There, at one mean-value k-point, away from Γ, VASP relaxed 34 defect structures with PBEsol, and then, with r²SCAN, the best at each charge that the defect held. A relaxation stops, often at its first step in the second functional, once it is predicted to gain under 4 meV more in the first or 8 meV in the second, and that gain is counted. One that runs out of steps may have up to 50 meV left. The size correction (after Kumagai and Oba) uses a static permittivity of 24 to 31 by axis. Of two sites it is on the one that is lowest at a charge of −1, by 1.23 eV in PBEsol. Its other charges were started only there, and on another site its levels may differ.", "Aligned by the mean electrostatic potential, HSE06's valence-band top lies 0.68 eV below r²SCAN's, and its conduction-band bottom 0.35 eV above r²SCAN's, whose gap is 3.92 eV with the supercell's settings. Unless it is said below, a deep level stays put while those edges move, so its depth changes by that edge's shift.", "The formation energies and levels are from single points in our DFT code with r²SCAN, at the same k-point, on the structures that VASP relaxed: the perfect cell's and the defect's at charges of +3, +2, +1, 0, −1 and −2. The elements' energies are our DFT code's too, as the chemical potentials are. The structures, the spins, the orbitals that decide which states count and the relaxation that follows a capture are VASP's. So are r²SCAN's own gap and band edges above, and the energy by which the perfect crystal traps a carrier, which therefore compares only roughly with the energies here.", "It isn't clear whether one of its orbitals shifts with a band edge from r²SCAN to HSE06, which leaves its level (−1/−2) unsettled.", "At a charge of −1, with four unpaired electrons and 90% of the atoms' spin on one Fe, it has 6 O at 2.03 to 2.19 Å, where Sc had 6 O at 2.07 to 2.14 Å. At a charge of −2, with three unpaired electrons and 84% of the atoms' spin on one Fe, it has 6 O at 2.10 to 2.19 Å, where Sc had 6 O at 2.07 to 2.14 Å. At a charge of 0, with five unpaired electrons and 84% of the atoms' spin on one Fe, it has 6 O at 1.99 to 2.14 Å, where Sc had 6 O at 2.07 to 2.14 Å. At a charge of +1, with four unpaired electrons and 87% of the atoms' spin on one Fe, it has 6 O at 1.84 to 2.12 Å, where Sc had 6 O at 2.07 to 2.14 Å. At a charge of +2, with three unpaired electrons and 89% of the atoms' spin on one Fe, it has 6 O at 1.85 to 1.96 Å, where Sc had 6 O at 2.07 to 2.14 Å.", "At a charge of −1 the defect can capture a hole from the valence-band top, which frees 3.46 eV. The atoms then move, by 2.3 amu^½ Å in mass-weighted distance, and give 0.83 eV to phonons, so the emission peaks at 2.63 eV. Of that relaxation, 0.40 eV is the correction for the cell's size, mostly for the ions' polarisation beyond it. The motion and its forces are only those within the cell. By the forces that set off that motion, the phonons' mean energy is 69 meV, and so the Huang–Rhys factor is 12. That makes the band 0.56 eV wide at half its height in the cold, and 0.61 eV at 300 K. The two states' parabolas cross 2.1 eV up, which is the classical barrier to capture without light. Any error in HSE06's gap passes into these energies. Stiff modes rule the phonons' mean energy, so the Huang–Rhys factor is a lower bound. This isn't the light of a transition within Fe's own d or f shells, which wasn't calculated. The hole is taken from its band's edge, though by this method it first traps itself in this crystal, by 0.41 eV, which would lower the zero-phonon line by as much. In our tests in GaN, this method's emission peaks were 0.15 to 0.9 eV too low.", "The energy at a charge of −2 turns on whether one of its orbitals shifts with a band edge from r²SCAN to HSE06, so neither that nor its levels are settled. Whether a charge more negative than −1 is stable isn't known, since that turns on an energy that this method can't give.", "These numbers aren't settled, and are only for information. With the Fermi level at the valence-band top, the formation energy came out at 8.83 eV at a charge of −2. Counted from the valence-band top, the runs put the level (−1/−2) at 4.81 eV.", "With the Fermi level at the valence-band top, the formation energy is −0.28 eV at a charge of +3. By these runs that charge is never stable, and in a larger cell the defect may not keep it.", "O₂ is taken as no richer than at 1000 K and 1 bar, and all else is at 0 K. With the Fermi level less than 1.02 eV above the valence-band top, or less than 0.93 eV below the conduction-band bottom, its energy is below zero, so it would form until it had pushed the Fermi level back.", "The charge +1 is stable by only 0.05 eV, which is within this method's error, so it may not be stable at all. Only the nearest neighbours are listed, so longer bonds may be left out. HSE06 often makes so wide a gap too narrow, by a few tenths of an eV or, in the widest, by over 2 eV, so levels may lie further from one edge or both than is given, and one just inside the true gap may be missed. The edges' error also passes into the formation energies of charged states, and of those with a shallow or localised carrier."]}, "run_times": {"this_property": ["Our DFT code, r²SCAN single point, 8 runs: from 5 s (16 atoms, 49 k-points) to 2.1 min (64 atoms, 1 k-point, spin-polarised, charged cell) on 4 vCPUs, summing to 9.2 min.", "Our DFT code, HSE06 single point with band energies (16 atoms, 25 k-points, bands at 4 k-points): 52 s on 16 vCPUs (AMD EPYC).", "Our DFT code, r²SCAN single point with band energies (16 atoms, 108 k-points, bands at 4 k-points): 9 s on 4 vCPUs (AMD EPYC).", "Our DFT code, r²SCAN DFPT Γ-point phonons, permittivity and Born charges with their ground state (16 atoms, 49 k-points, further k-points of its own for the field's response): 27 s on 16 vCPUs (AMD EPYC).", "pydefect, finite-size charge corrections, 36 runs: 2 to 3 s each on 4 vCPUs, summing to 84 s.", "Its runs, timed or not, include those on the perfect crystal, and any on an element, but not those behind its hull of competing phases."]}}